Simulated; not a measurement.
{"formula": "Ag10Si4O13", "space_group": "P-1", "property": "spin–orbit splittings at the band edges", "method": {"name": "r²SCAN with spin–orbit coupling", "program": "dft", "known_error": "In our tests on 11 semiconductors with no atom heavier than tellurium, r²SCAN's split-off energies were typically 5% under the measured ones (in Carrier and Wei, arXiv:cond-mat/0403409), while its gaps are usually too narrow, and its spin splittings have had only one test against measurement (Sakano et al., arXiv:1205.3005)."}, "notes": ["The bands, and so the gap, were made self-consistent with spin–orbit coupling, with no atom moved.", "The crystal has an inversion, which with time reversal keeps every level twofold, so no band's spins are split.", "Coordinates of k are in the reciprocal axes of the conventional cell.", "The remaining notes are on the crystal's structure and ground state.", "r²SCAN puts Cu's and Ag's filled d levels too high, so such a compound's gap is typically 0.8 to 1.5 eV too narrow, and can close."], "caution": "The crystal's structure or ground state is in some doubt; see the notes after the results.", "structure": {"cell": {"a": 7.996, "b": 9.211, "c": 11.367, "alpha": 112.49, "beta": 98.25, "gamma": 101.56}, "sites": [["Ag", "2i", 0.0114, 0.1968, 0.076], ["Ag", "2i", 0.1231, 0.5983, 0.1341], ["Ag", "2i", 0.1678, 0.7192, 0.4202], ["Ag", "2i", 0.1539, 0.4058, 0.4205], ["Ag", "2i", 0.2131, 0.1654, 0.5626], ["Ag", "2i", 0.3208, 0.3695, 0.9295], ["Ag", "2i", 0.3049, 0.0693, 0.0606], ["Ag", "2i", 0.3836, 0.7673, 0.0431], ["Ag", "2i", 0.4269, 0.8691, 0.3282], ["Ag", "2i", 0.4297, 0.267, 0.4076], ["Si", "2i", 0.0716, 0.966, 0.2499], ["Si", "2i", 0.2159, 0.577, 0.7451], ["Si", "2i", 0.2637, 0.9106, 0.7344], ["Si", "2i", 0.4464, 0.5118, 0.2511], ["O", "2i", 0.0158, 0.791, 0.1226], ["O", "2i", 0.1093, -0.005, 0.7082], ["O", "2i", 0.1154, 0.4093, 0.6166], ["O", "2i", 0.1572, 0.7287, 0.7216], ["O", "2i", 0.1691, 0.5797, 0.8793], ["O", "2i", 0.1768, 0.1185, 0.2231], ["O", "2i", 0.1893, 0.9588, 0.376], ["O", "2i", 0.2745, 0.4215, 0.1271], ["O", "2i", 0.3675, 0.8872, 0.6208], ["O", "2i", 0.3894, 0.5578, 0.3892], ["O", "2i", 0.3914, 0.0143, 0.8809], ["O", "2i", 0.4311, 0.6176, 0.7606], ["O", "2i", 0.4318, 0.3268, 0.7556]], "relaxed_in": "r²SCAN", "starting_structure": "a measured one from the Crystallography Open Database"}, "values": {"r²SCAN_gap_without_the_coupling_eV": 0.67, "r²SCAN_gap_with_the_coupling_eV": 0.66, "valence_top_at": "near k = (0, 0.17, −0.5)", "conduction_bottom_at": "Γ", "valence_spin_splitting_meV": 0, "valence_spin_splitting_coefficient_α_eV_Å": 0, "conduction_spin_splitting_meV": 0, "conduction_spin_splitting_coefficient_α_eV_Å": 0}, "ground_state": {"method": "r²SCAN", "program": "dft", "energy_above_hull_meV_per_atom": 23, "magnetic_order": "none"}, "notes_on_the_results": {"notes": ["Without the coupling, neither edge is a threefold level that lies clear of the other bands, so no split-off energy is given.", "The remaining notes are on the crystal's structure and ground state.", "The crystal's relaxation moved far from the starting structure."]}, "run_times": {"this_property": ["r²SCAN+SOC single point with band energies (54 atoms, 36 k-points, with a search for the band edges over many further k-points): 2.8 min on 16 vCPUs (AMD EPYC)."]}}